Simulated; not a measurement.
{"step": "Al(iPr-amd)Cl* → Al(iPr-amd)* + Cl*", "abbreviations": {"iPr-amd": "N,N'-diisopropylacetamidinate, C8H17N2"}, "face": "Ni₂Al₃(10-11)", "about": "Part of a network of reactions for the thermal atomic layer deposition of Ni2Al3 on itself. The slab was cut from the crystal at rev-vdW-DF2's lattice (a = 4.023, c = 4.895 Å), and is 8.5 Å thick, with its lowest 56% of atoms held and Al outermost. In rev-vdW-DF2 it had the lowest surface energy of 27 endings of 9 low-index faces that aren't polar, each in its smallest cell, at chemical potentials midway between those of the film's equilibria with its two neighbouring solids. In rev-vdW-DF2's tests of this slab with Cl, CO and an adatom, a finer k-mesh than the energies' moved an energy of adsorption by up to 0.01 eV (0.9%), a wider cell (where the site was the same) by 0.01 eV (0.9%), and more held layers by 0.04 eV (2.9%), where the percentages are of those energies' mean size.", "method": "Plane-wave PAW DFT in our DFT code. rev-vdW-DF2 made the structures and vibrations, from starts that learned potentials proposed, and r²SCAN+rVV10, optB88-vdW and RPBE are single points on those structures. optB88-vdW is close kin to rev-vdW-DF2, so their agreement shows little, and RPBE has no dispersion, so it binds large fragments too weakly. A star marks what is adsorbed. Each fragment is alone in its cell on a clean face, where a film that grows is crowded and rough. Energies are electronic, with no zero-point energy unless they say so. The slab is Al96Ni48, with its lowest 80 atoms held, in a cell of 1.93 nm² by 27.5 Å, with a dipole correction. Its k-mesh is 2×2 shifted for structures and 3×3 for energies, which are extrapolated from a Gaussian smearing of 0.2 eV. Each energy had a search for lower electronic states. rev-vdW-DF2's also tested for a magnet, and the other methods have spin only where it found one. Wavenumbers are with the slab held still, so by the reduced mass the stretch of a bond to one of its atoms is too low, by up to about half where that atom is much the lighter. Reactants and products are each at their lowest found, and apart, from runs that aren't among those timed here. Atoms count as bonded within 1.22 times the sum of their covalent radii plus 0.1 Å, and hollows of different stacking aren't told apart.", "search": "The learned potential PET-MAD began 18 scans and 40 guesses with the bonds half made, and refined the lowest, which it also tried at 24 other places. Another learned potential climbed from 32 copies of the lowest tops. DFT tried 4 of the lowest paths, and a lower one may exist. Moves between sites and conformers are taken to be faster than the step. One calculator jumped between all these structures, which is the likely cause of any warning on its trajectory's energy.", "known_errors": ["Against 15 barriers of small molecules on Ru, Rh, Ir and NiAl, derived from measurements (three are those of functionals that match molecular beams, one of them RPBE), the mean absolute error was 0.41 eV (46% of the mean size) in rev-vdW-DF2, 0.50 (55%) in r²SCAN+rVV10, 0.35 (39%) in optB88-vdW and 0.16 (18%) in RPBE. On average rev-vdW-DF2 put the 7 from the gas 0.56 eV (77%) too low, the 5 splittings on the surface 0.29 eV (31%) too low and the 3 recombinations 0.28 eV (22%) too high. In rev-vdW-DF2, 29 differences between them of over 0.2 eV (0.87 on average) were 58% off, and 86% had the right sign. So rev-vdW-DF2 missed our pass mark (0.2 eV and 25%, with differences under 50% off and 85% right in sign). RPBE met it. Trends between faces are barely tested. No measured case had a halogen, a precursor or a large ligand, or was on Mo or a silicide.", "In all 26 whole reactions that were checked against tabulated enthalpies (of metal halides, carbonyls and RuO₄), all four methods put the way from the gaseous precursor to the film too far uphill, by a mean 1.6 to 1.9 eV a molecule (47% to 57% of the mean size). Their spread doesn't show this error, and how it's shared among the steps is unknown.", "A random 162 steps were searched again on PET-MAD alone, about three times as hard and from another seed. In rev-vdW-DF2 its top was over 0.1 eV lower (about 14% of a typical barrier) in 24, and that much higher in 11. Only 10 of the lower ones were converged saddles that lead to the products, and those were at most 0.5 eV lower.", "As a test of the program alone, VASP made r²SCAN+rVV10 single points on the same structures for 1099 steps of smaller fragments without spin. Its barriers differed from our DFT code's by a mean 0.004 eV (0.6% of their mean size), and by at most 0.03."], "outcome": "The top is a saddle that was converged on DFT's forces, with a negative curvature along its mode. DFT relaxations from its two sides gave the structures before and after it. Those could stop at 0.05 eV/Å, so either may be a shelf and no true minimum.", "top_above_the_reactants_eV": {"r²SCAN+rVV10": 1.1, "optB88-vdW": 1.09, "RPBE": 0.6}, "reaction_energy_eV": {"rev-vdW-DF2": 0.22, "r²SCAN+rVV10": 0.33, "optB88-vdW": 0.26, "RPBE": 0.18, "range": "0.15 eV, 61% of their mean size (0.11 eV without RPBE)", "signs": "agree"}, "rates": {"about": "By transition-state theory, at kT/h over the highest in free energy of the top and the two sides, with no tunnelling, diffusion or count of equivalent paths. Where two fragments meet, a constant is per site, and is to be multiplied by both coverages. The adsorbate's atoms vibrate harmonically on a rigid slab, with imaginary modes and those under 50 cm⁻¹ raised to that, which understates the entropy of what is loosely bound.", "°C": [200, 300, 400], "forward": {"rev-vdW-DF2_zero_point_change_to_the_top_eV": 0.01, "rev-vdW-DF2_prefactor_over_the_top_at_300_°C_per_s": "8.0e+13", "log10_rate_constant_per_s": {"rev-vdW-DF2": [2.9, 4.9, 6.3], "r²SCAN+rVV10": [2.0, 4.1, 5.6], "optB88-vdW": [2.1, 4.2, 5.7], "RPBE": [7.3, 8.5, 9.3], "range": [5.3, 4.4, 3.7], "range_without_RPBE": [0.9, 0.8, 0.7]}}, "backward": {"rev-vdW-DF2_zero_point_change_to_the_top_eV": 0.04, "rev-vdW-DF2_prefactor_over_the_top_at_300_°C_per_s": "3.9e+13", "log10_rate_constant_per_s": {"rev-vdW-DF2": [4.7, 6.3, 7.4], "r²SCAN+rVV10": [5.0, 6.5, 7.6], "optB88-vdW": [4.3, 5.9, 7.1], "RPBE": [8.6, 9.5, 10.2], "range": [4.3, 3.6, 3.1], "range_without_RPBE": [0.7, 0.6, 0.5]}}}, "in_rev-vdW-DF2": {"apart": {"Al(iPr-amd)Cl*": "Al to 3 Al; C to 1 Al; N to 1 Al (×2)", "Al(iPr-amd)*": "Al to 3 Al; C to 1 Al; N to 1 Al (×2)", "Cl*": "Cl to 2 Al"}, "along_the_path": {"before": {"eV_against_the_top_on_the_structures_mesh": -0.17, "parting_Al1–Cl29_Å": 2.44, "bonded": "Al to 4 Al; N to 1 Al; Cl to 1 Al"}, "top": {"eV_against_the_top_on_the_structures_mesh": 0.0, "parting_Al1–Cl29_Å": 3.07, "bonded": "Al to 4 Al; N to 1 Al; Cl to 2 Al"}, "after": {"eV_against_the_top_on_the_structures_mesh": -0.31, "parting_Al1–Cl29_Å": 4.28, "bonded": "Al to 4 Al; N to 1 Al; Cl to 1 Al"}}, "at_the_top": {"bonds_to_the_slab_Å": {"Al1–Al(s)": [2.64, 2.73, 2.75, 2.76], "N7–Al(s)": [2.03], "Cl29–Al(s)": [2.4, 2.72]}, "own_bonds_Å": {"Al1–C6": 2.46, "C2–C6": 1.5, "Al1–N7": 2.08, "C6–N7": 1.41, "N7–C8": 1.51, "C8–C10": 1.53, "C8–C14": 1.53, "Al1–N18": 1.98, "C6–N18": 1.31, "N18–C19": 1.47, "C19–C21": 1.53, "C19–C25": 1.53}, "bader_charge_e": -1.3, "bader_charges_e": {"Al1": 0.67, "C2": 0.01, "C6": 0.92, "N7": -1.48, "C8": 0.3, "C10": 0.01, "C14": 0.01, "N18": -1.34, "C19": 0.35, "C21": 0.02, "C25": 0.01, "Cl29": -0.86}, "work_function_eV": {"clean": 3.88, "with_it": 3.14}, "largest_move_of_a_slab_atom_Å": 0.51, "wavenumbers_cm-1": "62i 49 51 62 65 81 87 101 119 129 136 168 192 196 205 214 224 229 240 260 281 285 307 369 382 418 434 466 510 531 602 655 764 814 868 894 905 908 916 933 960 1002 1034 1097 1102 1115 1145 1147 1159 1227 1290 1304 1337 1339 1345 1347 1348 1365 1369 1407 1419 1424 1429 1432 1433 1444 1445 1452 1455 1510 2857 2921 2924 2929 2936 2939 2949 2984 2986 2996 3003 3009 3010 3015 3018 3031 3051", "structure_Å": "Al1 0.00 0.00 1.94; C2 -3.47 0.15 3.80; H3 -3.90 -0.86 3.74; H4 -4.15 0.84 3.28; H5 -3.44 0.43 4.87; C6 -2.12 0.18 3.18; N7 -1.69 1.17 2.26; C8 -1.54 2.54 2.87; H9 -1.13 3.14 2.04; C10 -2.85 3.19 3.33; H11 -2.69 4.27 3.46; H12 -3.19 2.79 4.30; H13 -3.65 3.06 2.59; C14 -0.51 2.55 4.01; H15 -0.86 1.97 4.88; H16 0.46 2.15 3.67; H17 -0.35 3.59 4.34; N18 -1.18 -0.71 3.36; C19 -1.29 -1.82 4.33; H20 -2.20 -1.65 4.92; C21 -0.08 -1.76 5.27; H22 -0.02 -0.78 5.77; H23 0.85 -1.92 4.71; H24 -0.17 -2.54 6.03; C25 -1.41 -3.17 3.63; H26 -1.51 -3.97 4.38; H27 -2.28 -3.20 2.96; H28 -0.51 -3.37 3.02; Cl29 2.01 -2.31 2.19; Al(s) -1.07 -1.60 -0.04; Al(s) 1.12 1.54 0.12; Al(s) -1.87 1.07 0.23; Al(s) 1.62 -1.20 0.10; Al(s) 2.26 -3.99 0.06"}}, "notes": ["Whatever has over nine atoms other than H is in a wider cell than the rest. Each energy is taken against its own cell's clean slab."], "run_times": ["a search for a fragment's poses with the learned potential PET-MAD (173 atoms): 1,431 s on 16 vCPUs (Intel Xeon).", "a search for a step's saddles with the learned potential PET-MAD (173 atoms): 2,792 s on 16 vCPUs (Intel Xeon).", "rev-vdW-DF2 search for a saddle and its ends in our DFT code, with the learned potential PET-MAD choosing the steps (173 atoms): 2,585 s on 16 vCPUs (Intel Xeon).", "rev-vdW-DF2 relaxation of a slab in our DFT code (144 atoms): 128 s on 16 vCPUs (Intel Xeon).", "rev-vdW-DF2 single point on a slab in our DFT code, with a search for lower electronic states, 2 runs (144 atoms): 99 to 707 s each on 16 vCPUs (AMD EPYC, Intel Xeon).", "r²SCAN+rVV10 single point on a slab in our DFT code, with a search for lower electronic states, 2 runs (144 to 173 atoms): 380 to 722 s each on 16 vCPUs (Intel Xeon).", "optB88-vdW single point on a slab in our DFT code, with a search for lower electronic states, 2 runs (144 to 173 atoms): 102 to 109 s each on 16 vCPUs (AMD EPYC).", "RPBE single point on a slab in our DFT code, with a search for lower electronic states, 2 runs (144 to 173 atoms): 76 to 101 s each on 16 vCPUs (AMD EPYC).", "searches for saddles and their ends with a learned potential, and not DFT (173 atoms): 23 s on one shared H100.", "a run of our DFT code that needed more memory (173 atoms): 503 s on 16 vCPUs (AMD EPYC).", "rev-vdW-DF2 single point on a slab in our DFT code, with a search for lower electronic states (173 atoms): 543 s on 32 vCPUs (Intel Xeon).", "rev-vdW-DF2 force constants of an adsorbate by finite differences in our DFT code, 5 runs (173 atoms): 1,247 to 2,385 s each on 16 vCPUs (AMD EPYC, Intel Xeon)."]}